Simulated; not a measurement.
{"material": "amorphous Sn₅₂In₂₆Ga₂₂ oxide", "family": "amorphous oxide semiconductors", "design": {"base": "Sn", "second": "Ga", "second_percent": 22, "third": "In", "third_percent": 26, "fourth": null, "fourth_percent": 0}, "nominal_atomic_percent": {"Ga": 7.97, "In": 9.42, "O": 63.77, "Sn": 18.84}, "method": "One cell of this glass, which learned potentials quenched from the melt and DFT then relaxed. One cell's values scatter about the glass's. Springs kept the hot anions from pairing. So fast a quench leaves more disorder than a real glass has, and the composition may really crystallise or unmix. VASP then calculated the cells in r²SCAN+rVV10 at one k-point, without spin. A cell counts as relaxed if no force is over 0.15 eV/Å. A learned potential proposes how the ions follow a strain or a field, and directions in which it slides are pinned. That can leave one cell's modulus a fifth too high. The moduli are Voigt's averages, an upper bound. Neighbours are counted within 1.32 times the cation's usual distance to its three nearest anions, and their means are over the cations. The mean bond length averages each kind of bond's median. The formation energy is from the elements' crystals and molecules, whose runs had their own cutoff and k-meshes, with no correction. The electrons' responses are plain r²SCAN's. ε∞ is from our DFT code, by perturbation theory on a 3×3×3 mesh, with the cells as VASP had relaxed them. The ions' part of κ is VASP's, with Born charges from a finite field at one k-point. The spectrum is VASP's, of independent electrons on a 3×3×3 mesh, with the empty bands raised by HSE06's shift. Tauc's line is fitted where α is 30,000 to 200,000 per cm, and no gap is given where it ends well below the cells' lowest transitions. The index is at 633 nm, from our DFT code's ε∞, with that spectrum's dispersion.", "check_against_measurements": {"summary": "Against measurements on dense films and bulk glasses of oxides and oxynitrides, this method's mean error, and its root-mean-square error in a change, were: density 1% low and 5% (45 cases); Young's modulus 18% low and 21% (29 cases); index 1% high and 3% (34 cases); dielectric constant κ 3% low and 37% (76 cases); Tauc gap 13% low and 23% (31 cases, and 1 with no value). Over amorphous materials of all sorts, they were 1% high and 2% for 50 bond lengths, and 1% high and 13% for 53 coordination numbers. No formation energy or thermal conductivity was compared. Those cases had ε∞ from VASP's finite field at one k-point, so the index and κ with our DFT code's ε∞ haven't been compared with measurements.", "properties": {"density": {"bar": "met", "least_change_taken_as_resolved": "12%"}, "Young's modulus": {"bar": "missed, with an error in a change of 21% (23% among films), against a bar of 11% and 64% for predicting no change", "least_change_taken_as_resolved": "26%"}, "refractive index": {"bar": "missed, with an error in a change of 4.1% among films, against a bar of 3.5% and 19% for predicting no change", "least_change_taken_as_resolved": "7%"}, "dielectric constant κ": {"bar": "missed, with an error in a change of 37% (45% among films), against a bar of 15% and 90% for predicting no change", "least_change_taken_as_resolved": "57%"}, "mean bond length": {"bar": "missed, with an error in a change of 2.7% among films, against a bar of 2% and 22% for predicting no change", "least_change_taken_as_resolved": "4%"}, "mean coordination number": {"bar": "missed, with an error in a change of 13% (15% among films), against a bar of 10% and 69% for predicting no change", "least_change_taken_as_resolved": "17%"}}}, "atoms_in_the_cell": {"Ga": 8, "In": 10, "O": 65, "Sn": 19}, "density_g_per_cm3": 6.495, "youngs_modulus_gpa": 115.104, "mean_coordination": 5.459, "mean_bond_length_angstrom": 2.059, "formation_energy_ev_per_atom": -1.793, "static_dielectric_constant": 14.805, "refractive_index": 2.135, "bulk_modulus_gpa": 105.838, "shear_modulus_gpa": 43.641, "electronic_dielectric_constant": 4.312, "hse06_gap_between_levels_at_gamma_ev": 2.227, "failures": [], "structure_from_the_learned_potential": {"cubic_cell_side_angstrom": 10.878, "positions_angstrom": {"Ga": [[8.914, 2.546, 0.624], [1.715, 5.577, 8.38], [2.806, 10.209, 7.757], [10.453, 7.079, 3.775], [5.751, 9.043, 4.279], [6.843, 5.83, 5.205], [5.72, 9.42, 9.024], [1.309, 9.602, 3.346]], "In": [[5.762, 4.166, 8.127], [3.929, 4.306, 4.721], [1.173, 9.882, 10.627], [9.388, 5.816, 7.154], [5.511, 1.012, 6.447], [3.884, 1.37, 9.914], [0.317, 6.127, 0.54], [9.201, 9.203, 1.289], [5.485, 3.856, 1.518], [3.868, 0.901, 3.691]], "O": [[0.153, 0.692, 10.009], [3.907, 2.187, 5.583], [4.623, 10.749, 8.173], [1.435, 3.745, 8.647], [3.045, 8.574, 6.719], [9.213, 5.919, 0.487], [3.313, 5.071, 2.827], [3.662, 7.291, 1.227], [1.374, 3.303, 3.434], [5.104, 10.787, 2.279], [9.757, 1.366, 8.022], [0.823, 4.165, 0.752], [3.062, 8.956, 3.111], [8.712, 1.228, 5.881], [8.179, 6.964, 5.924], [5.652, 7.358, 4.997], [7.899, 4.573, 8.395], [5.914, 10.18, 10.753], [2.306, 1.055, 8.36], [2.18, 4.299, 6.068], [0.413, 9.442, 1.722], [2.318, 2.141, 0.241], [10.176, 3.927, 6.926], [6.665, 2.203, 7.658], [5.333, 5.227, 6.314], [3.874, 4.535, 0.261], [0.905, 6.678, 2.492], [7.571, 7.942, 0.435], [10.45, 5.758, 4.988], [9.036, 7.882, 2.905], [5.777, 4.26, 3.679], [10.413, 1.803, 1.382], [5.498, 2.15, 0.155], [9.676, 2.994, 3.969], [1.424, 10.394, 6.289], [5.892, 8.232, 7.528], [0.632, 8.376, 4.646], [8.148, 0.999, 10.716], [9.619, 3.304, 10.03], [7.377, 9.577, 5.194], [5.936, 8.307, 2.564], [6.644, 5.48, 0.941], [3.981, 2.616, 2.545], [8.575, 7.242, 8.535], [7.519, 2.746, 1.853], [1.835, 0.499, 3.339], [7.543, 10.061, 8.408], [3.5, 6.034, 8.168], [10.214, 0.079, 4.148], [4.144, 2.912, 8.334], [6.703, 1.617, 4.243], [0.497, 6.613, 7.445], [1.528, 9.182, 8.671], [4.599, 8.243, 9.998], [9.872, 9.407, 6.929], [1.828, 6.431, 10.067], [3.167, 6.437, 5.002], [5.806, 5.822, 9.402], [4.807, 10.452, 5.055], [7.997, 10.672, 2.267], [9.923, 9.237, 10.248], [0.846, 2.053, 5.835], [7.892, 5.571, 3.598], [3.148, 10.389, 0.13], [7.711, 4.098, 5.752]], "Sn": [[0.935, 8.453, 6.767], [0.341, 3.965, 5.146], [0.214, 1.68, 3.176], [0.608, 2.643, 10.191], [9.203, 10.855, 9.355], [10.55, 0.466, 6.307], [4.497, 9.168, 1.061], [7.65, 3.441, 3.851], [7.701, 6.23, 10.058], [8.155, 0.24, 4.221], [2.486, 2.635, 7.164], [8.508, 2.856, 7.281], [3.962, 6.354, 10.244], [6.553, 0.742, 1.103], [2.855, 6.968, 3.093], [2.518, 3.652, 1.627], [7.891, 8.583, 7.05], [7.389, 6.875, 2.156], [4.359, 7.087, 6.582]]}}, "structure_relaxed_by_dft": {"cubic_cell_side_angstrom": 10.854, "positions_angstrom": {"Ga": [[8.894, 2.565, 0.608], [1.702, 5.55, 8.354], [2.805, 10.18, 7.736], [10.413, 7.063, 3.77], [5.724, 9.029, 4.257], [6.813, 5.801, 5.16], [5.713, 9.401, 8.999], [1.303, 9.588, 3.355]], "In": [[5.741, 4.152, 8.121], [3.918, 4.291, 4.716], [1.18, 9.828, 10.61], [9.356, 5.803, 7.112], [5.515, 1.012, 6.444], [3.876, 1.356, 9.902], [0.29, 6.12, 0.543], [9.18, 9.204, 1.283], [5.472, 3.859, 1.521], [3.867, 0.905, 3.686]], "O": [[0.159, 0.666, 10.006], [3.902, 2.183, 5.579], [4.612, 10.737, 8.156], [1.44, 3.717, 8.637], [3.043, 8.547, 6.699], [9.16, 5.865, 0.504], [3.313, 5.065, 2.822], [3.636, 7.287, 1.222], [1.375, 3.307, 3.422], [5.103, 10.773, 2.28], [9.76, 1.356, 8.009], [0.811, 4.158, 0.744], [3.071, 8.949, 3.129], [8.685, 1.23, 5.879], [8.152, 6.953, 5.883], [5.623, 7.331, 4.959], [7.882, 4.577, 8.393], [5.907, 10.168, 10.73], [2.271, 1.047, 8.351], [2.173, 4.299, 6.076], [0.411, 9.423, 1.723], [2.322, 2.124, 0.266], [10.169, 3.913, 6.92], [6.66, 2.194, 7.662], [5.32, 5.206, 6.311], [3.852, 4.522, 0.253], [0.898, 6.661, 2.489], [7.565, 7.935, 0.412], [10.421, 5.733, 4.977], [9.008, 7.883, 2.9], [5.784, 4.298, 3.704], [10.384, 1.799, 1.376], [5.492, 2.163, 0.147], [9.663, 2.978, 3.964], [1.429, 10.371, 6.264], [5.88, 8.212, 7.495], [0.624, 8.353, 4.648], [8.137, 0.995, 10.683], [9.602, 3.296, 9.969], [7.361, 9.554, 5.173], [5.923, 8.286, 2.538], [6.581, 5.494, 0.931], [3.989, 2.632, 2.561], [8.553, 7.233, 8.502], [7.502, 2.759, 1.847], [1.84, 0.509, 3.334], [7.523, 10.046, 8.381], [3.488, 6.018, 8.151], [10.197, 0.069, 4.137], [4.137, 2.884, 8.32], [6.684, 1.628, 4.231], [0.484, 6.593, 7.426], [1.521, 9.148, 8.655], [4.588, 8.227, 9.971], [9.846, 9.384, 6.913], [1.805, 6.414, 10.047], [3.14, 6.419, 5.001], [5.778, 5.818, 9.375], [4.798, 10.438, 5.061], [7.983, 10.668, 2.264], [9.906, 9.185, 10.217], [0.851, 2.04, 5.809], [7.921, 5.547, 3.558], [3.144, 10.363, 0.143], [7.715, 4.089, 5.752]], "Sn": [[0.937, 8.429, 6.755], [0.348, 3.952, 5.141], [0.219, 1.677, 3.167], [0.614, 2.618, 10.176], [9.194, 10.813, 9.33], [10.53, 0.459, 6.291], [4.499, 9.149, 1.059], [7.651, 3.44, 3.845], [7.674, 6.216, 10.02], [8.139, 0.247, 4.216], [2.483, 2.617, 7.15], [8.503, 2.854, 7.301], [3.938, 6.344, 10.221], [6.544, 0.755, 1.097], [2.848, 6.96, 3.093], [2.511, 3.651, 1.621], [7.87, 8.565, 7.019], [7.386, 6.86, 2.132], [4.353, 7.063, 6.565]]}}, "run_times": ["r²SCAN response to a field in our DFT code, 4 runs (97 to 102 atoms): 28 to 30 s each on one H100."]}